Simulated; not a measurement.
{"formula": "LiTl3S2", "space_group": "C2/m", "property": "spin–orbit splittings at the band edges", "method": {"name": "r²SCAN with spin–orbit coupling", "program": "dft", "known_error": "In our tests on 11 semiconductors with no atom heavier than tellurium, r²SCAN's split-off energies were typically 5% under the measured ones (in Carrier and Wei, arXiv:cond-mat/0403409), while its gaps are usually too narrow, and its spin splittings have had only one test against measurement (Sakano et al., arXiv:1205.3005)."}, "notes": ["The bands, and so the gap, were made self-consistent with spin–orbit coupling, with no atom moved.", "The crystal has an inversion, which with time reversal keeps every level twofold, so no band's spins are split.", "Coordinates of k are in the reciprocal axes of the conventional cell.", "The remaining notes are on the crystal's structure and ground state.", "The gap in r²SCAN+rVV10 is typically 20 to 30% too narrow, by our tests."], "values": {"r²SCAN_gap_without_the_coupling_eV": 1.28, "r²SCAN_gap_with_the_coupling_eV": 1.19, "valence_top_at": "near k = (0.81, 0.01, −0.11)", "conduction_bottom_at": "near k = (0.56, 0.44, −0.53)", "valence_spin_splitting_meV": 0, "valence_spin_splitting_coefficient_α_eV_Å": 0, "conduction_spin_splitting_meV": 0, "conduction_spin_splitting_coefficient_α_eV_Å": 0}, "structure": {"cell": {"a": 16.929, "b": 3.963, "c": 11.296, "beta": 122.8}, "sites": [["Li", "4i", 0.0731, 0, 0.1519], ["Tl", "4i", 0.1494, 0, 0.5052], ["Tl", "4i", 0.2696, 0, 0.8664], ["Tl", "4i", 0.4484, 0, 0.2608], ["S", "4i", 0.0962, 0, 0.9534], ["S", "4i", 0.3552, 0, 0.6894]], "relaxed_in": "r²SCAN+rVV10", "starting_structure": "a calculated one from the Alexandria database"}, "ground_state": {"method": "r²SCAN+rVV10", "program": "dft", "energy_above_hull_meV_per_atom": 36, "magnetic_order": "none"}, "notes_on_the_results": {"notes": ["Without the coupling, neither edge is a threefold level that lies clear of the other bands, so no split-off energy is given."]}, "run_times": {"this_property": ["r²SCAN single point, 2 runs (12 atoms): 4 s (36 k-points) and 9 s (144 k-points) on 4 vCPUs (AMD EPYC).", "r²SCAN single point with band energies, 2 runs (12 atoms, 36 k-points): 5 s (bands at 61 k-points) and 12 s (bands at 51 k-points) on 16 vCPUs.", "r²SCAN single point with band energies (12 atoms, 36 k-points, bands at 45 k-points): 9 s on 4 vCPUs (AMD EPYC).", "r²SCAN+SOC single point with band energies (12 atoms, 36 k-points, with a search for the band edges over many further k-points): 16 s on 16 vCPUs (Intel Xeon).", "Together these used 10 vCPU-minutes."]}}